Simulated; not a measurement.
{"formula": "Ag2GeO3", "space_group": "P2_12_12_1", "property": "point defect", "of": {"defect": "Nd on Ag's site", "site": ["Ag", "4a", 0.0905, 0.1292, 0.6245]}, "method": {"name": "HSE06 supercell at one k-point, with the atoms held where r²SCAN left them after a search in PBEsol, and corrected for its size, with the 4f electrons of Nd held in the core, as many as Nd³⁺ has", "program": "VASP 6.6.1, with our DFT code for the band gap and the permittivities, and pydefect 0.10.1 for the correction", "known_error": "This sort of defect wasn't checked systematically, but donors' levels deeper than 0.1 eV were 0.3 eV from measured ones on average, and anion vacancies' 0.5 eV; any level at which the 4f shell of Nd gains or loses an electron is missing, and so is any charge that needs one."}, "notes": ["The 4f electrons of Nd are held in the core, so any band edge, level or trapping that they would bring is left out.", "Only the nearest neighbours are listed, so longer bonds may be left out.", "The remaining notes are on the crystal's structure and ground state.", "r²SCAN puts Cu's and Ag's filled d levels too high, so such a compound's gap is typically 0.8 to 1.5 eV too narrow, and can close."], "caution": "Some of these results are doubtful; see the notes after them.", "structure": {"cell": {"a": 4.655, "b": 6.985, "c": 10.569}, "sites": [["Ag", "4a", 0.0174, 0.1039, 0.2729], ["Ag", "4a", 0.0905, 0.1292, 0.6245], ["Ge", "4a", 0.019, 0.6319, 0.5646], ["O", "4a", 0.1516, 0.9154, 0.959], ["O", "4a", 0.1945, 0.6436, 0.7107], ["O", "4a", 0.2279, 0.3282, 0.9404]], "relaxed_in": "r²SCAN", "starting_structure": "a calculated one from the Materials Project"}, "values": {"host_band_gap_eV": 1.31, "stable_charges": null, "transition_levels": [{"charges": "+2/+1", "above_valence_band_eV": null, "below_conduction_band_eV": null}, {"charges": "+1/0", "above_valence_band_eV": null, "below_conduction_band_eV": null}]}, "ground_state": {"method": "r²SCAN", "program": "our DFT code", "energy_above_hull_meV_per_atom": 15, "magnetic_order": "none"}, "notes_on_the_results": {"notes": ["Charges from +2 to 0 were calculated, in a supercell of 96 atoms whose images lie 11.6 Å apart. There, at one mean-value k-point, away from Γ, VASP relaxed nine defect structures with PBEsol, and then, with r²SCAN, the best at each charge that the defect held. A relaxation stops, often at its first step in the second functional, once it is predicted to gain under 4 meV more in the first or 8 meV in the second, and that gain is counted. One that runs out of steps may have up to 50 meV left. The size correction (after Kumagai and Oba) uses a static permittivity of 9.2 to 9.7 by axis, from our DFT code's perturbation theory with r²SCAN. That functional gives this crystal a direct gap of only 0.51 eV, so the permittivity is a rough one, from a coarse k-mesh that avoids the points of high symmetry. Of two sites it is on the one that is lowest at a charge of +2, by 0.36 eV in PBEsol. Its other charges were started only there, and on another site its levels may differ.", "VASP then ran HSE06 on two of the defect's structures and on the perfect cell, with the atoms held. Those are the states that were stable in r²SCAN or might become so, and the hybrid hasn't tested any other charge. The valence-band top is the perfect cell's highest level, moved by r²SCAN's step from its k-point to the true top, and the gap of 1.3 eV is HSE06's by our DFT code.", "As the Fermi level rises through the gap, the defect's charge seems to go from +2 to +1, then 0. (+2/+1) isn't settled: at a charge of +1, no state was found that holds its electron, but with a calculated band mass of 0.55 free-electron masses that would be bound too tightly for a hydrogen-like model. (+1/0) isn't settled: at a charge of +1, no state was found that holds its electron, but with a calculated band mass of 0.55 free-electron masses that would be bound too tightly for a hydrogen-like model. It isn't known whether the defect can turn negative.", "Counting from the valence-band top, the study from r²SCAN's energies, in the same gap, has (+2/+1) not settled; (+1/0) not settled. Not all of that study's levels are settled.", "At a charge of +2, it has 5 O at 2.25 to 2.44 Å, where Ag had 3 O at 2.14 to 2.46 Å, and lies 0.8 Å off the site.", "In HSE06 some of the charge is in a band at a charge of +1, so that state is left out.", "These further numbers aren't settled. A state at a charge of +1 isn't counted, since some of the charge is in a band. If it is counted, then by HSE06's own states, at +2 and +1, (+2/+1) lies 0.06 eV inside the conduction band. The energy of so spread an electron depends on the cell. At its one k-point, the perfect crystal's lowest empty level lies 0.55 eV above the conduction-band bottom, and the electron gains up to 0.10 eV by exchange with itself."]}, "run_times": {"this_property": ["Our DFT code, r²SCAN single point (24 atoms, 36 k-points): 24 s on 4 vCPUs (AMD EPYC).", "Our DFT code, HSE06 single point with band energies (24 atoms, 64 k-points, bands at 1 k-point): 2.7 min on 32 vCPUs (AMD EPYC).", "Our DFT code, r²SCAN single point with band energies (24 atoms, 64 k-points, bands at 4 k-points): 1.7 min on 4 vCPUs (Intel Xeon).", "Our DFT code, r²SCAN DFPT permittivity and Born charges with their ground state (24 atoms, 30 k-points): 5.7 min on 16 vCPUs (AMD EPYC).", "Our DFT code, r²SCAN DFPT Γ-point phonons with their ground state (24 atoms, 30 k-points): 79 min on 16 vCPUs (AMD EPYC).", "pydefect, finite-size charge corrections, 7 runs: 2 s each on 4 vCPUs (AMD EPYC), summing to 14 s.", "Its runs, timed or not, include those on the perfect crystal, and the semilocal search for the defect's structures."]}}